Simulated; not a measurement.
{"formula": "VO2", "space_group": "C2/m", "property": "orbital make-up of the electronic states", "method": {"name": "r²SCAN+U (U = 1 eV on V), with Löwdin's projections of the states", "program": "our DFT code", "known_error": "In our tests on eleven compounds of Cr to Ni, VASP's U, which acts on other orbitals than our DFT code's, gave the d states 1 to 9 points more of the valence edge, in one made the lowest empty state another band's, and moved the d states' centre up by up to 0.4 eV and the anion's p down by up to 0.6 in the five where those were compared, while another choice of orbitals often changes a share by 10 to 60% of itself."}, "notes": ["Our DFT code projects the states on free atoms' orbitals, made orthogonal by Löwdin's method, and our own script averages over energy, so counts and shares are approximate.", "A shell's centre is the mean energy of the middle 80% of its filled states, over all its element's atoms, and its marks are the means around their 10% and 90% points. Its count includes its share of the bonds, so a formally empty shell has one too.", "What a shell has below the lowest energy that is counted, as in the 2s bands of N, O and F, is left out, so its count can be short.", "Energies are from the valence-band top, and states are counted down to −12 eV. A shell may have gaps between its marks, so its centre is a mean and needn't be a level. Weight in a distant band can pull a mark far out, and the centre too.", "The U lowers the filled states of the shell that it acts on and raises the empty ones, so these figures depend on its size.", "The shares of the highest filled and the lowest empty state are means over any states that are degenerate with them. Those within 0.3 eV can differ, since a flatter band nearby can outweigh that state.", "The rest of the states lies in shells that aren't named, such as most elements' outer s, or in no orbital, as between the atoms. Most metals' empty p shells aren't projected on, so their neighbours' counts and shares take in part of that weight.", "The remaining notes are on the crystal's structure and ground state.", "A crystal with this formula and space group has been made, but this one began from another, predicted structure, and needn't have the same arrangement of atoms.", "r²SCAN+U can choose the wrong magnetic order, or give one to a crystal that really has none.", "A U can give moments to a compound with one d electron that really has none, as it does the metal SrVO₃, and VO₂, whose ions really pair."], "caution": "The crystal's structure or ground state is in some doubt; see the notes after the results.", "structure": {"cell": {"a": 10.151, "b": 3.831, "c": 3.633, "beta": 109.94}, "sites": [["V", "4i", 0.1346, 0, 0.3434], ["O", "4i", 0.0869, 0, 0.8354], ["O", "4i", 0.3286, 0, 0.5717]], "relaxed_in": "r²SCAN+U (U = 1 eV on V)", "starting_structure": "a calculated one from the Alexandria database"}, "values": {"filled_shells": {"V 3d": {"electrons_per_atom": 2.9, "centre_eV": -3.9, "lower_mark_eV": -6.5, "upper_mark_eV": -0.5}, "O 2p": {"electrons_per_atom": 4.9, "centre_eV": -4.34, "lower_mark_eV": -6.4, "upper_mark_eV": -2.4}}, "shares_within_0.3_eV_of_the_valence_band_top_percent": {"V 3d": 68, "O 2p": 30, "the rest": 2}, "shares_within_0.3_eV_of_the_conduction_band_bottom_percent": {"V 3d": 82, "O 2p": 16, "the rest": 2}, "shares_of_the_highest_filled_state_percent": {"V 3d": 62, "O 2p": 36, "the rest": 2}, "shares_of_the_lowest_empty_state_percent": {"V 3d": 86, "O 2p": 13, "the rest": 1}, "other_spins_edge_below_the_valence_band_top_eV": 1.94, "other_spins_edge_above_the_conduction_band_bottom_eV": 0.72, "top_and_bottom_have_opposite_spins": false}, "ground_state": {"method": "r²SCAN+U", "program": "our DFT code", "energy_above_hull_meV_per_atom": 18, "magnetic_order": "ferromagnetic"}, "notes_on_the_results": {"notes": ["The remaining notes are on the crystal's structure and ground state.", "The crystal lies 18 meV per atom above another structure of this formula, one from our own calculations in space group P2_1/c.", "Another structure of this formula, a measured one (COD 3000344) in space group P2_1/c, lies 9 meV per atom below the crystal.", "The gap depends on the magnetic order: on the k-points of the final runs in r²SCAN+U, an order with opposed spins at +10.1 meV per V has a gap about 0.5 eV wider than the given order's.", "The electrons with a U may settle in several states, and this is the lowest that a search found in this cell."]}, "run_times": {"this_property": ["Our DFT code, r²SCAN+U single point with density of states (6 atoms, 576 k-points, 16×16×16 k-mesh for the density of states, spin-polarised): 27 s on 16 vCPUs (AMD EPYC)."]}}